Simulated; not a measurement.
{"formula": "CaPtCuGa2", "space_group": "P4/nmm", "property": "orbital make-up of the electronic states", "method": {"name": "r²SCAN, with Löwdin's projections of the states", "program": "our DFT code", "known_error": "In our tests on 61 crystals, our DFT code and VASP agreed within 0.05 eV on a centre and 1 point on a share nine times in ten, but another choice of orbitals often changes a share by 10 to 60% of itself, and typically moves a centre by 0.1 eV, or by 0.3 for an early metal's d and 0.7 for a metal's p."}, "notes": ["Our DFT code projects the states on free atoms' orbitals, made orthogonal by Löwdin's method, and our own script averages over energy, so counts and shares are approximate.", "A shell's centre is the mean energy of the middle 80% of its filled states, over all its element's atoms, and its marks are the means around their 10% and 90% points. Its count includes its share of the bonds, so a formally empty shell has one too.", "Energies are from the Fermi level, and states are counted down to −12 eV, or −17 for Ga 4s and Ga 4p. A shell may have gaps between its marks, so its centre is a mean and needn't be a level. Weight in a distant band can pull a mark far out, and the centre too.", "Densities of states are of both spins, and are converged to about 5%, except beside narrow peaks and in dips. Those at the Fermi level are averaged over about 0.1 eV, so beside a steep edge they take in its tail.", "The rest of the states lies in shells that aren't named, such as most elements' outer s, or in no orbital, as between the atoms. Most metals' empty p shells aren't projected on, so their neighbours' counts and shares take in part of that weight.", "The empty d shell of Ca is projected on for the shares, and not for the counts.", "The d shell of Ca is wide enough to take in part of the neighbours' states, so its weight at the Fermi level can be too high.", "These states are calculated without spin–orbit coupling, which would split Pt 5d."], "values": {"filled_shells": {"Pt 5d": {"electrons_per_atom": 9.1, "centre_eV": -3.7, "lower_mark_eV": -5.2, "upper_mark_eV": -2.4}, "Cu 3d": {"electrons_per_atom": 9.7, "centre_eV": -3.4, "lower_mark_eV": -4.2, "upper_mark_eV": -2.7}, "Ga 4s": {"electrons_per_atom": 1.3, "centre_eV": -6.69, "lower_mark_eV": -9.1, "upper_mark_eV": -1.5}, "Ga 4p": {"electrons_per_atom": 2.5, "centre_eV": -3.15, "lower_mark_eV": -6.6, "upper_mark_eV": -0.5}}, "states_at_the_fermi_level_per_eV_per_atom": 0.41, "mean_states_per_eV_per_atom_in_ranges_from_the_fermi_level": {"−1.5 to 0 eV": 0.38, "−0.3 to 0 eV": 0.36, "0 to 0.3 eV": 0.44, "0 to 1.5 eV": 0.38}, "shares_at_the_fermi_level_percent": {"Ga 4p": 48, "Ca 3d": 20, "Pt 5d": 12, "Ga 4s": 6, "Cu 3d": 5, "the rest": 10}, "states_at_the_fermi_level_per_eV_per_atom_of_its_element": {"Ca 3d": 0.4, "Pt 5d": 0.24, "Cu 3d": 0.099, "Ga 4s": 0.064, "Ga 4p": 0.49}}, "structure": {"origin_choice": 2, "cell": {"a": 4.29, "c": 9.921}, "sites": [["Ca", "2c", 0.25, 0.25, 0.2436], ["Pt", "2c", 0.25, 0.25, 0.637], ["Cu", "2a", 0.75, 0.25, 0], ["Ga", "2b", 0.75, 0.25, 0.5], ["Ga", "2c", 0.25, 0.25, 0.8859]], "relaxed_in": "r²SCAN", "starting_structure": "a calculated one from the Open Quantum Materials Database"}, "ground_state": {"method": "r²SCAN", "program": "our DFT code", "energy_above_hull_meV_per_atom": 18, "magnetic_order": "none"}, "notes_on_the_results": {"notes": ["Within 1.5 eV of the Fermi level the density of states, per eV and atom and averaged over about 0.1 eV, is highest (0.51) at +0.35 eV. Within 1.5 eV of the Fermi level it is lowest (0.30) at +1.35 eV."]}, "run_times": {"this_property": ["Our DFT code, r²SCAN single point with density of states, 2 runs (10 atoms, 256 k-points, 1,575-point k-mesh for the density of states): 17 to 20 s each on 16 vCPUs (AMD EPYC).", "Of these, the runs added for the analysis of the shells (methods run: r²SCAN) used 5.3 vCPU-minutes.", "Of these, the runs added for the analysis of the Fermi level (methods run: r²SCAN) used 4.5 vCPU-minutes.", "A calculation may also rest on runs that weren't added for it."]}}